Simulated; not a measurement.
{"formula": "Rb2WS4", "space_group": "Pnma", "property": "surface energy and band edges", "of": {"face": "(1 0 0)", "termination": "S, with Rb at 0.17 Å beneath it as cut"}, "method": {"name": "r²SCAN+rVV10 on a slab, with HSE06 for the band edges that are marked so", "program": "dft", "known_error": "In our tests on ten faces, ionisation energies were on average 0.4 eV off in HSE06 and 0.8 in r²SCAN, and up to 1.1 and 1.7 too low (MgO), and seven faces' affinities 0.3 and 0.4 eV off on average, and up to 0.9 and 1.2; the surface energy is untested."}, "notes": ["The cut breaks 16.2 Rb–S (3.26 to 3.53 Å) bonds per nm², for the two new faces together.", "The slab is bare and stoichiometric. A learned potential (PET-OMat) chose its cut and starting positions, from which r²SCAN+rVV10 relaxed it, with its middle held. A reconstruction may have been missed.", "The values leave out spin–orbit coupling.", "The remaining notes are on the crystal's structure and ground state.", "The gap in r²SCAN+rVV10 is typically 20 to 30% too narrow, by our tests."], "values": {"surface_energy_J_per_m2": 0.27, "ionisation_energy_eV": 5.3, "electron_affinity_eV": 3.12, "ionisation_energy_hse06_eV": 5.63, "electron_affinity_hse06_eV": 2.87, "gap_at_face_eV": 2.18, "tensile_surface_stress_averaged_over_directions_N_per_m": 0.1, "outer_atoms_move_out_from_slab_middle_A": {"S": -0.09}}, "structure": {"cell": {"a": 9.624, "b": 6.993, "c": 12.384}, "sites": [["Rb", "4c", 0.0412, 0.25, 0.1664], ["Rb", "4c", 0.3404, 0.25, 0.8908], ["W", "4c", 0.2517, 0.25, 0.5727], ["S", "4c", 0.213, 0.25, 0.3984], ["S", "4c", 0.4764, 0.25, 0.6075], ["S", "8d", 0.1549, 0.503, 0.6438]], "relaxed_in": "r²SCAN+rVV10", "starting_structure": "a measured one from the Crystallography Open Database", "slab": {"atoms": 84, "thickness_A": 28.9, "surface_cell": {"a": 6.99, "b": 12.38, "gamma": 90.0}}}, "ground_state": {"method": "r²SCAN+rVV10", "program": "dft", "energy_above_hull_meV_per_atom": 0, "magnetic_order": "none"}, "notes_on_the_results": {"notes": ["Another cut of this face gives 0.34 J/m²."]}, "run_times": {"this_property": ["The learned potential PET-OMat, first guess at the structure, which DFT may not use (28 atoms): 10 s on 4 vCPUs (AMD EPYC).", "The learned potential PET-OMat, screening and relaxations of candidate slabs, 3 runs (at most 128 atoms): from 2.5 min (1 face) to 13 min (13 faces) on 16 vCPUs (AMD EPYC), summing to 18 min.", "r²SCAN+rVV10 relaxation in a fixed cell (28 atoms, 6 k-points, cell with vacuum, 5 steps): 57 s on 4 vCPUs (Intel Xeon 6975P-C).", "r²SCAN+rVV10 relaxation in a fixed cell, 9 runs (6 k-points, cell with vacuum): from 32 s (56 atoms, 6 steps) to 85 s (84 atoms, 5 steps) on 16 vCPUs (AMD EPYC), summing to 8.2 min.", "r²SCAN+rVV10 single point, 4 runs (28 atoms): from 21 s (18 k-points) to 26 s (4 k-points, cell with vacuum) on 4 vCPUs (AMD EPYC), summing to 92 s.", "r²SCAN+rVV10 single point, 14 runs: from 8 s (56 atoms, 2 k-points, cell with vacuum) to 50 s (84 atoms, 6 k-points, cell with vacuum) on 16 vCPUs (AMD EPYC), summing to 6.3 min.", "r²SCAN+rVV10 single point with band energies, 5 runs (bands at 14 k-points, cell with vacuum): from 57 s (56 atoms, 9 k-points) to 2.1 min (84 atoms, 6 k-points) on 16 vCPUs (AMD EPYC), summing to 7.4 min.", "r²SCAN+rVV10 single point with band energies, 2 runs (28 atoms, bands at 1 k-point): 19 s (12 k-points) and 24 s (18 k-points) on 4 vCPUs (AMD EPYC).", "HSE06 single point with band energies (28 atoms, 12 k-points, bands at 1 k-point): 19 s on 32 vCPUs (AMD EPYC).", "HSE06 single point, 5 runs (cell with vacuum): from 33 s (28 atoms, 4 k-points) to 81 s (56 atoms, 2 k-points) on 16 vCPUs (AMD EPYC), summing to 5.5 min.", "Together these used 13 vCPU-hours.", "These runs were for 5 cuts of its faces together."]}}